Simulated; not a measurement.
{"material": "amorphous Hf₆₄Ti₃₆ oxide", "family": "amorphous high-κ oxides", "design": {"base": "Hf", "second": "Ti", "second_percent": 36, "third": null, "third_percent": 0, "fourth": null, "fourth_percent": 0, "nitrogen": 0}, "nominal_atomic_percent": {"Hf": 21.33, "O": 66.67, "Ti": 12.0}, "method": "One cell of this glass, which learned potentials quenched from the melt and DFT then relaxed. One cell's values scatter about the glass's. Springs kept the hot anions from pairing. So fast a quench leaves more disorder than a real glass has, and the composition may really crystallise or unmix. VASP then calculated the cells in r²SCAN+rVV10 at one k-point, without spin. A learned potential proposes how the ions follow a strain or a field, and directions in which it slides are pinned. That can leave one cell's modulus a fifth too high. The moduli are Voigt's averages, an upper bound. Neighbours are counted within 1.32 times the cation's usual distance to its three nearest anions, and their means are over the cations. The mean bond length averages each kind of bond's median. The formation energy is from the elements' crystals and molecules, with no correction. The electrons' responses are plain r²SCAN's. The spectrum is of independent electrons on a finer mesh, with the empty bands raised by HSE06's shift. Tauc's line is fitted where α is 30,000 to 200,000 per cm, and no gap is given where it ends well below the cells' lowest transitions. The index is at 633 nm, from ε∞ in a finite field, with that spectrum's dispersion.", "check_against_measurements": {"summary": "Against measurements on dense films and bulk glasses of oxides and oxynitrides, this method's mean error, and its root-mean-square error in a change, were: density 1% low and 5% (45 cases); Young's modulus 18% low and 21% (29 cases); index 1% high and 3% (34 cases); dielectric constant κ 3% low and 37% (76 cases); Tauc gap 13% low and 23% (31 cases, and 1 with no value). Over amorphous materials of all sorts, they were 1% high and 2% for 50 bond lengths, and 1% high and 13% for 53 coordination numbers. No formation energy or thermal conductivity was compared.", "properties": {"density": {"bar": "met", "least_change_taken_as_resolved": "12%"}, "Young's modulus": {"bar": "missed, with an error in a change of 21% (23% among films), against a bar of 11% and 64% for predicting no change", "least_change_taken_as_resolved": "26%"}, "refractive index": {"bar": "missed, with an error in a change of 4.1% among films, against a bar of 3.5% and 19% for predicting no change", "least_change_taken_as_resolved": "7%"}, "dielectric constant κ": {"bar": "missed, with an error in a change of 37% (45% among films), against a bar of 15% and 90% for predicting no change", "least_change_taken_as_resolved": "57%"}, "Tauc gap": {"bar": "missed, with an error in a change of 23%, against a bar of 9% and 39% for predicting no change", "least_change_taken_as_resolved": "26%"}, "mean bond length": {"bar": "missed, with an error in a change of 2.7% among films, against a bar of 2% and 22% for predicting no change", "least_change_taken_as_resolved": "4%"}, "mean coordination number": {"bar": "missed, with an error in a change of 13% (15% among films), against a bar of 10% and 69% for predicting no change", "least_change_taken_as_resolved": "17%"}}}, "atoms_in_the_cell": {"Hf": 21, "O": 66, "Ti": 12}, "density_g_per_cm3": 7.491, "youngs_modulus_gpa": 149.634, "mean_coordination": 6.273, "mean_bond_length_angstrom": 2.058, "formation_energy_ev_per_atom": -3.581, "static_dielectric_constant": 20.194, "refractive_index": 2.184, "tauc_gap_ev": 4.295, "bulk_modulus_gpa": 117.229, "shear_modulus_gpa": 58.121, "electronic_dielectric_constant": 4.582, "hse06_gap_between_levels_at_gamma_ev": 4.36, "failures": [], "structure_from_the_learned_potential": {"cubic_cell_side_angstrom": 10.631, "positions_angstrom": {"Hf": [[1.108, 4.406, 8.487], [8.102, 1.822, 0.679], [3.635, 0.551, 3.718], [2.409, 10.401, 0.698], [9.363, 8.811, 7.325], [5.365, 8.244, 5.112], [1.325, 1.328, 5.96], [3.636, 3.248, 6.518], [0.373, 4.323, 0.995], [8.501, 3.748, 8.53], [4.406, 8.613, 8.35], [3.369, 3.185, 1.501], [2.179, 7.607, 2.294], [1.757, 7.267, 6.084], [6.9, 6.626, 7.689], [6.548, 2.661, 3.612], [9.119, 5.123, 5.631], [1.845, 4.882, 4.046], [0.472, 1.496, 2.887], [9.326, 8.191, 4.343], [9.976, 8.984, 1.28]], "O": [[3.52, 1.459, 5.534], [3.652, 4.745, 2.954], [8.27, 3.889, 4.252], [2.855, 7.613, 9.112], [6.691, 0.557, 10.269], [3.563, 8.207, 6.366], [7.123, 0.875, 2.361], [3.295, 5.211, 5.648], [10.155, 1.693, 4.789], [8.077, 2.253, 7.172], [6.059, 8.541, 7.031], [8.981, 9.775, 3.019], [5.886, 6.316, 5.822], [4.675, 2.162, 3.001], [4.446, 4.7, 0.42], [1.248, 5.741, 2.162], [10.148, 4.376, 9.715], [10.091, 7.231, 0.004], [8.661, 9.865, 5.65], [0.204, 8.989, 8.691], [9.898, 2.489, 1.535], [1.634, 0.336, 4.239], [5.288, 10.086, 4.183], [9.15, 10.536, 0.123], [6.957, 3.008, 9.848], [8.191, 7.855, 8.796], [10.129, 4.106, 7.182], [5.072, 6.588, 8.676], [0.247, 8.508, 5.803], [2.528, 1.328, 2.034], [8.67, 7.127, 6.306], [9.112, 5.289, 1.284], [1.429, 8.576, 0.52], [0.915, 6.416, 7.8], [8.429, 10.3, 8.349], [3.242, 4.636, 8.32], [0.547, 10.595, 1.637], [4.319, 1.929, 0.213], [0.162, 8.058, 2.886], [2.319, 7.052, 4.182], [7.626, 4.848, 7.006], [7.629, 5.525, 9.391], [4.485, 1.935, 8.07], [9.327, 2.045, 9.518], [5.323, 3.546, 5.38], [6.801, 6.223, 1.406], [6.067, 4.748, 3.249], [2.347, 10.575, 7.247], [1.672, 5.722, 10.127], [7.19, 8.44, 4.197], [10.397, 0.688, 7.205], [7.409, 3.31, 1.871], [4.846, 6.962, 3.558], [0.415, 5.733, 5.209], [3.647, 10.227, 9.595], [1.279, 0.705, 9.772], [1.899, 3.346, 0.117], [8.749, 6.295, 3.818], [7.292, 1.217, 4.863], [8.006, 8.378, 0.73], [1.893, 2.52, 7.755], [3.156, 9.48, 2.389], [5.861, 8.839, 9.701], [3.75, 7.005, 1.049], [1.831, 3.244, 5.346], [1.337, 3.357, 2.729]], "Ti": [[10.095, 0.492, 9.141], [7.9, 5.088, 2.67], [0.997, 7.467, 9.49], [5.566, 1.849, 9.605], [8.29, 6.57, 0.095], [8.833, 1.135, 6.068], [2.766, 0.952, 8.565], [3.641, 5.802, 9.697], [7.303, 10.316, 3.775], [4.948, 5.262, 4.705], [4.998, 5.977, 1.894], [7.487, 9.458, 9.86]]}}, "structure_relaxed_by_dft": {"cubic_cell_side_angstrom": 10.604, "positions_angstrom": {"Hf": [[1.1, 4.373, 8.471], [8.075, 1.816, 0.68], [3.626, 0.552, 3.707], [2.421, 10.394, 0.697], [9.327, 8.786, 7.314], [5.361, 8.231, 5.093], [1.306, 1.322, 5.946], [3.63, 3.24, 6.496], [0.362, 4.319, 0.993], [8.468, 3.739, 8.515], [4.405, 8.594, 8.312], [3.348, 3.18, 1.493], [2.19, 7.594, 2.293], [1.767, 7.241, 6.086], [6.884, 6.605, 7.666], [6.527, 2.663, 3.601], [9.095, 5.106, 5.621], [1.839, 4.878, 4.032], [0.463, 1.493, 2.878], [9.328, 8.162, 4.339], [9.972, 8.965, 1.276]], "O": [[3.508, 1.45, 5.525], [3.644, 4.743, 2.948], [8.257, 3.87, 4.233], [2.855, 7.59, 9.068], [6.654, 0.552, 10.257], [3.578, 8.198, 6.337], [7.13, 0.88, 2.363], [3.284, 5.219, 5.642], [10.121, 1.696, 4.79], [8.008, 2.232, 7.185], [6.075, 8.525, 7.012], [8.981, 9.748, 3.012], [5.884, 6.304, 5.797], [4.66, 2.161, 2.973], [4.437, 4.674, 0.416], [1.258, 5.735, 2.146], [10.11, 4.372, 9.691], [10.081, 7.204, 0.008], [8.644, 9.844, 5.635], [0.189, 8.965, 8.69], [9.867, 2.484, 1.53], [1.623, 0.336, 4.224], [5.281, 10.071, 4.182], [9.124, 10.513, 0.132], [6.916, 3.001, 9.836], [8.174, 7.824, 8.798], [10.1, 4.067, 7.162], [5.058, 6.563, 8.637], [0.248, 8.476, 5.808], [2.503, 1.336, 2.04], [8.652, 7.101, 6.295], [9.095, 5.291, 1.284], [1.452, 8.559, 0.517], [0.901, 6.388, 7.788], [8.392, 10.271, 8.348], [3.225, 4.611, 8.295], [0.559, 10.572, 1.62], [4.249, 1.891, 0.19], [0.183, 8.038, 2.879], [2.31, 7.038, 4.181], [7.6, 4.824, 6.979], [7.603, 5.5, 9.364], [4.472, 1.94, 8.038], [9.294, 2.043, 9.498], [5.305, 3.536, 5.34], [6.785, 6.206, 1.38], [6.056, 4.744, 3.234], [2.322, 10.532, 7.217], [1.673, 5.708, 10.099], [7.19, 8.419, 4.186], [10.346, 0.687, 7.199], [7.389, 3.311, 1.859], [4.827, 6.962, 3.537], [0.414, 5.726, 5.203], [3.652, 10.191, 9.543], [1.281, 0.689, 9.742], [1.878, 3.338, 0.098], [8.722, 6.278, 3.815], [7.264, 1.216, 4.855], [7.996, 8.363, 0.749], [1.887, 2.499, 7.722], [3.162, 9.467, 2.382], [5.844, 8.782, 9.688], [3.743, 6.975, 1.023], [1.836, 3.239, 5.32], [1.326, 3.356, 2.716]], "Ti": [[10.069, 0.49, 9.126], [7.883, 5.072, 2.657], [1.006, 7.447, 9.476], [5.536, 1.841, 9.575], [8.273, 6.572, 0.076], [8.782, 1.145, 6.059], [2.76, 0.936, 8.533], [3.63, 5.787, 9.674], [7.303, 10.28, 3.775], [4.928, 5.259, 4.686], [4.993, 5.962, 1.879], [7.458, 9.434, 9.855]]}}, "run_times": ["melt and quench on the learned potential PET-MAD-S 1.6 (with VASP's single points, to correct its pressure), 5 runs (99 to 102 atoms): 3,568 to 11,456 s each on 4 vCPUs (AMD EPYC, Intel Xeon).", "r²SCAN+rVV10 relaxation in VASP, 6 runs (99 to 102 atoms): 411 to 2,823 s each on 16 vCPUs (AMD EPYC, Intel Xeon).", "r²SCAN response to a field in VASP, 4 runs (99 to 102 atoms): 1,537 to 2,016 s each on 16 vCPUs (AMD EPYC).", "r²SCAN+rVV10 force constants in VASP, 4 runs (99 to 102 atoms): 817 to 1,241 s each on 16 vCPUs (AMD EPYC).", "r²SCAN+rVV10 elastic constants in VASP, 6 runs (99 to 102 atoms): 1,079 to 3,693 s each on 16 vCPUs (AMD EPYC, Intel Xeon).", "HSE06 levels in VASP, 4 runs (99 to 102 atoms): 197 to 320 s each on 16 vCPUs (AMD EPYC, Intel Xeon).", "r²SCAN optical spectrum in VASP, 4 runs (99 to 102 atoms): 636 to 995 s each on 16 vCPUs (AMD EPYC, Intel Xeon).", "melt and quench on the learned potential PET-MAD-S 1.6 (99 atoms): 4,744 s on 4 vCPUs (Intel Xeon)."]}